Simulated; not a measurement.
{"formula": "RhP2", "space_group": "P2_1/c", "property": "point defect", "of": {"defect": "N on P's site", "site": ["P", "4e", 0.1656, 0.1226, 0.813]}, "method": {"name": "r²SCAN supercell at one k-point, searched from several starting structures in PBEsol, corrected for its size, and set against HSE06's band edges", "program": "VASP 6.6.1, with our DFT code for the band edges and the permittivity, and pydefect 0.10.1 for the correction", "known_error": "This sort of defect wasn't checked systematically, but donors' levels deeper than 0.1 eV were 0.4 eV from measured ones on average, and anion vacancies' 0.6 eV; formation energies were 0.5 eV off for Schottky and Frenkel pairs, nearly all in halides, and a like calculation of neutral oxygen vacancies was 0.8 eV off."}, "notes": ["N₂ is taken as no richer than at 1000 K and 1 bar, and all else is at 0 K."], "caution": "Some of these results are doubtful; see the notes after them.", "structure": {"cell": {"a": 5.766, "b": 5.81, "c": 5.858, "beta": 112.47}, "sites": [["Rh", "4e", 0.2278, 0.0016, 0.2105], ["P", "4e", 0.1656, 0.1226, 0.813], ["P", "4e", 0.3398, 0.6198, 0.1335]], "relaxed_in": "r²SCAN", "starting_structure": "a calculated one from the Materials Project"}, "values": {"host_band_gap_eV": 0.82, "stable_charges": [0], "transition_levels": [], "formation_energy_with_fermi_level_at_valence_band_top_eV": {"0": 2.69, "-1": 3.59, "-2": 4.57}, "formation_energy_with_fermi_level_in_mid_gap_eV": 2.69, "growth_for_these_energies": {"favours_the_defect": "most", "chemical_potentials_from_elements_at_0_K_eV": {"N": -1.03, "P": -0.64}, "in_equilibrium_with": ["N₂ gas at 1000 K and 1 bar", "solid Rh₂P from the Materials Project"]}}, "ground_state": {"method": "r²SCAN", "program": "our DFT code", "energy_above_hull_meV_per_atom": 0, "magnetic_order": "none"}, "notes_on_the_results": {"notes": ["Charges from +2 to −2 were calculated, in a supercell of 72 atoms whose images lie 10.9 Å apart. There, at one mean-value k-point, away from Γ, VASP relaxed 15 defect structures with PBEsol, and then, with r²SCAN, the best at each charge that the defect held. A relaxation stops, often at its first step in the second functional, once it is predicted to gain under 4 meV more in the first or 8 meV in the second, and that gain is counted. One that runs out of steps may have up to 50 meV left. The size correction (after Kumagai and Oba) uses a static permittivity of 24 to 27 by axis. Of two sites it is on the one that is lowest at a charge of 0, by 0.14 eV in PBEsol. Its other charges were started only there, and on another site its levels may differ.", "Aligned by the mean electrostatic potential, HSE06's valence-band top lies 0.26 eV below r²SCAN's, and its conduction-band bottom 0.09 eV above r²SCAN's, whose gap is 0.47 eV with the supercell's settings. Unless it is said below, a deep level stays put while those edges move, so its depth changes by that edge's shift.", "The defect is neutral at every Fermi level, with no level in the gap. No negative state was found to be stable in the gap (though the crossing (0/−1) lies only 0.08 eV inside the conduction band).", "At a charge of 0, it has 1 P at 1.77 Å and 3 Rh at 2.21 to 2.37 Å, where P had 1 P at 2.22 Å and 3 Rh at 2.33 Å.", "With the Fermi level at the valence-band top, the formation energy is 4.03 eV at a charge of +2. By these runs that charge is never stable, and in a larger cell the defect may not keep it.", "At a charge of −1 and −2, where it isn't stable, the last carriers may be the band's own, which only so small a cell holds near the defect. An electron that might trap itself beside it wasn't sought. Only the nearest neighbours are listed, so longer bonds may be left out.", "The remaining notes are on the crystal's structure and ground state.", "In r²SCAN, a gap as narrow as this crystal's is often half the real one, or less."]}, "run_times": {"this_property": ["Our DFT code, r²SCAN single point (12 atoms, 48 k-points): 8 s on 4 vCPUs (AMD EPYC).", "Our DFT code, HSE06 single point with band energies (12 atoms, 90 k-points, bands at 7 k-points): 2.0 min on 16 vCPUs (AMD EPYC).", "Our DFT code, r²SCAN single point with band energies (12 atoms, 5×5×5 k-mesh, bands at 4 k-points): 10 s on 4 vCPUs (AMD EPYC).", "Our DFT code, r²SCAN DFPT Γ-point phonons, permittivity and Born charges with their ground state (12 atoms, 128 k-points, 520-point k-mesh for the density and further k-points of its own for the field's response): 2.2 min on 16 vCPUs (AMD EPYC).", "pydefect, finite-size charge corrections, 16 runs: 2 to 4 s each on 4 vCPUs (AMD EPYC), summing to 48 s.", "Its runs, timed or not, include those on the perfect crystal, and any on an element, but not those behind its hull of competing phases."]}}